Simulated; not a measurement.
{"formula": "NaTlB2Cl8", "space_group": "R-3", "property": "spin–orbit splittings at the band edges", "method": {"name": "r²SCAN with spin–orbit coupling", "program": "dft", "known_error": "In our tests on 11 semiconductors with no atom heavier than tellurium, r²SCAN's split-off energies were typically 5% under the measured ones (in Carrier and Wei, arXiv:cond-mat/0403409), while its gaps are usually too narrow, and its spin splittings have had only one test against measurement (Sakano et al., arXiv:1205.3005)."}, "notes": ["The bands, and so the gap, were made self-consistent with spin–orbit coupling, with no atom moved.", "The crystal has an inversion, which with time reversal keeps every level twofold, so no band's spins are split.", "Coordinates of k are in the reciprocal axes of the conventional cell.", "The remaining notes are on the crystal's structure and ground state.", "Without spin–orbit coupling, the gap in r²SCAN+rVV10 of a halide of Tl or Pb is typically about 10% too narrow.", "With spin–orbit coupling a gap in r²SCAN+rVV10 is usually too narrow, so it needn't be nearer the real one than the gap without."], "values": {"r²SCAN_gap_without_the_coupling_eV": 5.9, "r²SCAN_gap_with_the_coupling_eV": 5.19, "valence_top_at": "near k = (0.17, 0.25, 0.67)", "conduction_bottom_at": "zone-boundary point k = (0, 0, 1.5)", "valence_spin_splitting_meV": 0, "valence_spin_splitting_coefficient_α_eV_Å": 0, "conduction_spin_splitting_meV": 0, "conduction_spin_splitting_coefficient_α_eV_Å": 0}, "structure": {"cell": {"a": 6.024, "c": 26.328}, "sites": [["Na", "3a", 0, 0, 0], ["Tl", "3b", 0, 0, 0.5], ["B", "6c", 0, 0, 0.2462], ["Cl", "6c", 0, 0, 0.176], ["Cl", "18f", 0.0266, 0.3045, 0.2696]], "relaxed_in": "r²SCAN+rVV10", "starting_structure": "a calculated one from the Alexandria database"}, "ground_state": {"method": "r²SCAN+rVV10", "program": "dft", "energy_above_hull_meV_per_atom": 0, "magnetic_order": "none"}, "notes_on_the_results": {"notes": ["Without the coupling, neither edge is a threefold level that lies clear of the other bands, so no split-off energy is given."]}, "run_times": {"this_property": ["r²SCAN single point, 2 runs (12 atoms): 3 s (32 k-points) and 6 s (196 k-points) on 4 vCPUs (AMD EPYC).", "r²SCAN single point with band energies, 3 runs (12 atoms, 32 k-points): from 5 s (bands at 30 k-points) to 8 s (bands at 51 k-points) on 4 vCPUs (AMD EPYC), summing to 19 s.", "r²SCAN+SOC single point with band energies (12 atoms, 32 k-points, with a search for the band edges over many further k-points): 4 s on 16 vCPUs (AMD EPYC).", "Together these used 2.9 vCPU-minutes."]}}